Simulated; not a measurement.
{"formula": "Dy2AlGe2", "space_group": "P4/mbm", "property": "orbital make-up of the electronic states", "method": {"name": "r²SCAN, with Löwdin's projections of the states", "program": "our DFT code", "known_error": "In our tests on 61 crystals, our DFT code and VASP agreed within 0.05 eV on a centre and 1 point on a share nine times in ten, but another choice of orbitals often changes a share by 10 to 60% of itself, and typically moves a centre by 0.1 eV, or by 0.3 for an early metal's d and 0.7 for a metal's p."}, "notes": ["Our DFT code projects the states on free atoms' orbitals, made orthogonal by Löwdin's method, and our own script averages over energy, so counts and shares are approximate.", "A shell's centre is the mean energy of the middle 80% of its filled states, over all its element's atoms, and its marks are the means around their 10% and 90% points. Its count includes its share of the bonds, so a formally empty shell has one too.", "Energies are from the Fermi level, and states are counted down to −17 eV. A shell may have gaps between its marks, so its centre is a mean and needn't be a level. Weight in a distant band can pull a mark far out, and the centre too.", "Densities of states are of both spins, and are converged to about 5%, except beside narrow peaks and in dips. Those at the Fermi level are averaged over about 0.1 eV, so beside a steep edge they take in its tail.", "The rest of the states lies in shells that aren't named, such as most elements' outer s, or in no orbital, as between the atoms. Most metals' empty p shells aren't projected on, so their neighbours' counts and shares take in part of that weight.", "The d shell of Dy is wide enough to take in part of the neighbours' states, so its weight in the filled states and at the Fermi level can be too high.", "The remaining notes are on the crystal's structure and ground state.", "Dy is calculated as trivalent, with its 4f electrons held in the core, so their moment and levels are left out. Its PAW file is pslibrary's, regenerated with an added f projector that was set by agreement with VASP."], "values": {"filled_shells": {"Dy 5d": {"electrons_per_atom": 2.3, "centre_eV": -2.79, "lower_mark_eV": -7.9, "upper_mark_eV": -0.6}, "Al 3p": {"electrons_per_atom": 2.0, "centre_eV": -3.78, "lower_mark_eV": -9.5, "upper_mark_eV": -1.5}, "Ge 4s": {"electrons_per_atom": 1.3, "centre_eV": -9.42, "lower_mark_eV": -11.2, "upper_mark_eV": -5.1}, "Ge 4p": {"electrons_per_atom": 2.9, "centre_eV": -3.46, "lower_mark_eV": -6.8, "upper_mark_eV": -1.6}}, "states_at_the_fermi_level_per_eV_per_atom": 0.32, "mean_states_per_eV_per_atom_in_ranges_from_the_fermi_level": {"−1.5 to 0 eV": 0.28, "−0.3 to 0 eV": 0.28, "0 to 0.3 eV": 0.42, "0 to 1.5 eV": 0.53}, "shares_at_the_fermi_level_percent": {"Dy 5d": 51, "Ge 4p": 21, "Al 3p": 7, "Ge 4s": 5, "the rest": 15}, "states_at_the_fermi_level_per_eV_per_atom_of_its_element": {"Dy 5d": 0.41, "Al 3p": 0.11, "Ge 4s": 0.04, "Ge 4p": 0.17}}, "structure": {"cell": {"a": 6.943, "c": 4.319}, "sites": [["Dy", "4g", 0.1768, 0.6768, 0], ["Al", "2b", 0, 0, 0.5], ["Ge", "4h", 0.371, 0.871, 0.5]], "relaxed_in": "r²SCAN", "starting_structure": "a measured one from the Crystallography Open Database"}, "ground_state": {"method": "r²SCAN", "program": "our DFT code", "energy_above_hull_meV_per_atom": 18, "magnetic_order_without_4f_moments": "none"}, "notes_on_the_results": {"notes": ["Within 1.5 eV of the Fermi level the density of states, per eV and atom and averaged over about 0.1 eV, is highest (0.79) at the upper end of that range. Within 1.5 eV of the Fermi level it is lowest (0.20) at −0.75 eV."]}, "run_times": {"this_property": ["Our DFT code, r²SCAN single point with density of states (10 atoms, 200 k-points, 1,500-point k-mesh for the density of states): 13 s on 16 vCPUs (AMD EPYC)."]}}